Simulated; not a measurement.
{"formula": "Ba3V2O8", "space_group": "R-3m", "property": "relaxed structure and ground state", "method": {"name": "revPBE+D3", "program": "dft", "in_general": "The crystal is relaxed with density functional theory in a plane-wave PAW code, using revPBE+D3, with spin. That is revPBE, a GGA functional, with the D3(BJ) correction for dispersion forces. DFT starts from a learned potential's guess (PET-MAD or PET-OMat) where that lies near the starting structure, and from the starting structure too where the guess goes far. A few collinear magnetic orders are tried wherever a moment survives, and the relaxation keeps the starting symmetry unless such an order lowers it. All this is at 0 K, for perfectly ordered crystals, without zero-point energy, spin–orbit coupling or a Hubbard U."}, "values": {"volume_Å3_per_atom": 15.98, "density_g_per_cm3": 5.13, "formation_energy_eV_per_atom": -2.839, "band_gap_eV": 3.74, "least_direct_gap_eV": 3.9, "magnetic_order": "none"}, "structure": {"cell": {"a": 5.808, "c": 21.334}, "sites": [["Ba", "3a", 0, 0, 0], ["Ba", "6c", 0, 0, 0.2053], ["V", "6c", 0, 0, 0.407], ["O", "6c", 0, 0, 0.3269], ["O", "18h", 0.1616, 0.8384, 0.5657]], "relaxed_in": "revPBE+D3", "starting_structure": "a measured one from the Crystallography Open Database", "before_relaxation": {"space_group": "R-3m", "cell": {"a": 5.773, "c": 21.339}, "sites": [["Ba", "3a", 0, 0, 0], ["Ba", "6c", 0, 0, 0.2051], ["V", "6c", 0, 0, 0.4073], ["O", "6c", 0, 0, 0.3282], ["O", "18h", 0.1616, 0.8384, 0.5655]]}}, "measured": ["Measured at an unlisted temperature: a = 5.773 Å and c = 21.339 Å (Solid State Sciences 10, 370, 2008; COD 9017819). The relaxed volume is 1.2% larger. In the measured cell, the relaxed fractional coordinates put every atom within 0.03 Å of its measured place."], "notes_on_the_results": {"notes": ["Relaxed Ba₃V₂O₈: space group R-3m, 13 atoms in the primitive cell, 15.98 Å³ per atom, 5.13 g/cm³", "Neighbours: Ba1 has 12 O (6 at 2.76 and 6 at 3.36 Å). Ba2 has 10 O (1 at 2.59, 3 at 2.82 and 6 at 2.96 Å). V has 4 O (1 at 1.71 and 3 at 1.73 Å) [VO₄ tetrahedron]. O1 has 1 V at 1.71 Å and 4 Ba (1 at 2.59 and 3 at 3.36 Å). O2 has 1 V at 1.73 Å and 4 Ba (1 at 2.76, 1 at 2.82 and 2 at 2.96 Å). The shortest Ba–V distance is 3.55 Å, Ba–Ba 3.74 Å and V–V 3.97 Å.", "Formation energy: −2.839 eV per atom, from bcc Ba (space group Im-3m), bcc V (space group Im-3m) and O₂ molecules.", "Magnetism: no moments survive from a start with parallel spins.", "Band gap (revPBE+D3): 3.74 eV, indirect, from the zone-boundary point k = (0, 0, 1.5) to the zone-boundary point k = (0.5, 0, 0.5). The least direct gap is 3.90 eV, at the zone-boundary point k = (0.5, 0, 0.5). Here k is in the reciprocal axes of the conventional cell."]}, "run_times": {"this_calculation": ["revPBE+D3 single point, 2 runs (13 atoms): 7 s (50 k-points, spin-polarised) and 12 s (196 k-points) on 4 vCPUs (AMD EPYC).", "revPBE+D3 relaxation (13 atoms, 50 k-points, 6 steps): 9 s on 4 vCPUs (AMD EPYC).", "revPBE+D3 single point with band energies, 3 runs (13 atoms, 4×4×4 k-mesh): from 7 s (bands at 29 k-points) to 10 s (bands at 49 k-points) on 4 vCPUs (AMD EPYC), summing to 26 s.", "s-dftd3, D3 dispersion energies at several volumes (13 atoms): 1 s on 4 vCPUs (AMD EPYC).", "Together these used 3.7 vCPU-minutes."]}}